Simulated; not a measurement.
{"material": "amorphous ZrSiO₄", "defect": "P in place of Si", "method": "These results are calculated by density functional theory, in the hybrid HSE06 unless a key names another functional. The film is modelled by 6 periodic cells, with no surface, which were chosen from 8 for a low energy, a wide gap and few dangling bonds. First the learned potential PET-MAD-S 1.6 quenched them from the melt at about 70 K/ps, with springs to keep hot anions from pairing. r²SCAN then aged each by keeping whichever of over 100 local disturbances lowered it, and r²SCAN+rVV10 relaxed it to zero stress. Plain r²SCAN then relaxed its atoms once more. Each site is a random Si atom of a cell. The film only relaxes about the defect, and isn't melted or annealed with it, so an impurity that was there during growth may be bonded otherwise. Our plane-wave PAW DFT code relaxed each charge at fixed volume and spin, first in r²SCAN (500 eV) from distorted starts and from the neighbouring charges' structures, and then in HSE06 (450 eV) from the best of those, at Γ. Spin–orbit coupling and zero-point motion are left out. Charged cells have Kumagai and Oba's correction, and vertical levels that of Gake et al., both in our own code, with the film's dielectric constants from perturbation theory in r²SCAN, at Γ in one to three of its cells.", "known_error": "In our tests, mostly on vacancies, H and main-group guests in oxides and nitrides, a site's thermodynamic level in HSE06 moved by 0.05 eV in VASP at the same structures (root mean square), by 0.2 in a cell four times as large, and by 0.2 with 60% more starts, which moved a mean of six sites by 0.1. Most hardly moved, and a few by 1 eV or more. Those starts moved HSE06's vertical levels by 0.4 eV, and formation energies in both HSE06 and r²SCAN by 0.2, apart from two sites in Si₃N₄. Where we compared them, HSE06's gaps of such cells lay from about 1.5 eV under measured ones (SiO₂ and AlN) to about 1 over (Nb₂O₅), so whether a level near an edge is in a real film's gap isn't settled.", "check_against_measurements": "In HSE06, eleven vertical levels in amorphous oxides were 0.9 eV from measured absorption, photoemission and detrapping energies (root mean square), which misses our bar of 0.6, though an absorption also has the attraction that these leave out. The error in a change was 1.2 eV, against 2.1 for predicting none. HSE06's thermodynamic levels in two silicate glasses failed against redox potentials in melts: under 80% of pairs were in order, and changes were worse than predicting none. A melt compensates each charge and these cells don't, and the errors follow the defect's charge, by about 1 eV for each unit.", "definitions": "A level is the Fermi level at which two relaxed charges are equal in energy, whatever barrier lies between them. A vertical level keeps the atoms of its first charge, and has no attraction between electron and hole. Each method's edges are its own highest filled and lowest empty levels of the same cell with nothing added. They can be tail states, and they and the film's own traps can lie on the miscoordinated atoms that a fast quench leaves. U is the level at which a charge gains an electron less that at which it loses one. It is given only at sites where every carrier is on or beside the defect, and the spin on the P changes in both steps with no bond between anions made or broken, so its mean needn't be the difference of the mean levels. A carrier counts as spread if under about half of it lies in a sphere of 15 atoms' volume. So small a cell can't hold a shallow, hydrogen-like state. A state with no unpaired electron is spin-restricted. Each method has its own state of each charge, which is the lowest that it found, except that one with a spread carrier has to be 0.7 eV lower to count, and one with a carrier trapped elsewhere 0.5 eV. Charges that weren't tried can be lower, as the film itself can trap further carriers. A bond is any contact within 0.45 Å of the covalent radii's sum that no third atom bridges at over 80°. Formation energies have the Fermi level at the method's own valence edge, and exchange atoms with black P and Si. They leave out what the glass itself gained, where undoing the defect shows a gain. If the P held all the change, its formal valence would be the charge plus 4. An atom's spin or share is that in its Voronoi cell.", "charges_tried": ["+1", "0", "−1"], "site": "5 of 6", "place_angstrom": [10.16, 2.16, 5.12], "bonds_of_the_Si_that_was_there_in_r2scan": "O at 1.60, O at 1.61, O at 1.64, O at 1.64 Å", "the_host_cells_atoms_by_number_of_bonds_in_r2scan": {"O": {"2": 34, "3": 36, "4": 2}, "Si": {"4": 16, "5": 2}, "Zr": {"5": 5, "6": 8, "7": 3, "8": 2}}, "structure_before_relaxing_made_from_the_r2scan_host": {"lattice_angstrom": [[11.803, -0.205, 0.02], [-0.202, 11.29, 0.054], [0.018, 0.055, 11.088]], "positions_angstrom": {"O1": [4.84, 5.66, 4.87], "O2": [3.04, 10.7, 7.77], "O3": [6.92, 8.67, 2.44], "O4": [7.75, 3.06, 1.81], "O5": [8.9, 2.7, 4.24], "O6": [6.62, 10.91, 5.34], "O7": [11.42, 4.5, 10.16], "O8": [1.6, 6.0, 0.35], "O9": [10.36, 0.57, 4.8], "O10": [9.71, 6.46, 0.41], "O11": [6.8, 9.79, 11.01], "O12": [1.65, 3.48, 7.23], "O13": [2.8, 0.0, 2.19], "O14": [5.56, 0.78, 7.35], "O15": [2.53, 6.04, 6.78], "O16": [4.6, 2.65, 2.06], "O17": [0.1, 8.46, 0.09], "O18": [9.66, 9.51, 0.78], "O19": [3.45, 1.85, 8.62], "O20": [-0.08, 5.3, 6.83], "O21": [6.94, 4.26, 6.98], "O22": [9.38, 7.53, 2.69], "O23": [0.31, 4.27, 1.89], "O24": [11.56, 6.36, 2.24], "O25": [3.39, 4.48, 8.83], "O26": [10.3, 9.24, 7.21], "O27": [2.0, 6.81, 2.85], "O28": [7.68, 6.57, 7.93], "O29": [9.44, 4.84, 2.73], "O30": [5.14, 10.77, 2.9], "O31": [6.4, 9.01, 8.49], "O32": [1.45, 2.07, 1.13], "O33": [4.17, 3.37, 6.58], "O34": [1.29, 8.64, 7.42], "O35": [7.67, 7.07, 4.68], "O36": [1.55, 6.72, 8.95], "O37": [10.91, 10.2, 9.64], "O38": [3.96, 11.21, 5.28], "O39": [0.97, 7.35, 5.25], "O40": [2.26, 9.11, 3.93], "O41": [5.67, 1.91, 4.82], "O42": [4.54, 7.78, 3.48], "O43": [0.74, 11.01, 5.52], "O44": [7.66, 1.37, 10.82], "O45": [4.85, 11.05, 9.63], "O46": [0.52, 0.98, 3.12], "O47": [11.47, 2.11, 9.38], "O48": [3.8, 9.2, 0.56], "O49": [2.64, 4.49, 2.29], "O50": [7.05, 4.51, 3.92], "O51": [8.62, 11.03, 8.54], "O52": [10.36, 7.45, 4.99], "O53": [7.32, 6.33, 1.58], "O54": [0.27, 10.95, 0.82], "O55": [6.78, 4.69, 9.61], "O56": [3.39, 8.17, 6.28], "O57": [9.96, 2.01, 0.9], "O58": [9.12, 4.36, 8.5], "O59": [11.32, 9.68, 3.53], "O60": [10.05, 2.44, 6.69], "O61": [8.86, 8.61, 9.33], "O62": [8.16, 0.5, 2.21], "O63": [6.96, 7.34, 10.33], "O64": [5.2, 5.21, 2.16], "O65": [3.73, 7.69, 8.8], "O66": [4.67, 6.9, 11.0], "O67": [8.72, 9.48, 4.32], "O68": [11.48, 2.94, 4.62], "O69": [10.67, 6.86, 8.58], "O70": [4.23, 4.42, 11.19], "O71": [2.75, 2.14, 4.15], "O72": [1.81, 4.79, 4.79], "Si73": [9.73, 9.84, 8.59], "Si74": [7.65, 4.94, 8.26], "Si75": [3.2, 3.25, 7.83], "Si76": [4.25, 0.46, 8.34], "Si77": [2.5, 7.51, 7.68], "Si78": [9.95, 6.15, 1.97], "Si79": [5.6, 0.52, 5.74], "Si80": [1.34, 0.57, 1.73], "Si81": [8.29, 3.77, 3.19], "Si82": [4.1, 4.13, 1.69], "Si83": [11.12, 9.65, 0.08], "Si84": [11.67, -0.24, 4.31], "Si85": [7.5, 7.87, 8.85], "Si86": [8.97, 7.92, 4.28], "Si87": [8.39, 1.69, 1.14], "Si88": [1.3, 5.62, 1.9], "Si89": [1.41, 4.88, 6.36], "Zr90": [2.38, 10.02, 6.02], "Zr91": [6.99, 11.2, 9.65], "Zr92": [3.08, 6.81, 4.72], "Zr93": [0.36, 8.09, 3.58], "Zr94": [11.3, 7.53, 6.87], "Zr95": [6.24, 6.6, 3.38], "Zr96": [5.0, 8.76, 10.14], "Zr97": [8.11, 8.26, 0.83], "Zr98": [10.86, 3.55, 8.13], "Zr99": [7.22, 10.44, 3.47], "Zr100": [1.23, 3.14, 3.44], "Zr101": [3.76, 9.4, 2.48], "Zr102": [5.73, 3.96, 5.52], "Zr103": [11.62, 2.78, 11.2], "Zr104": [4.21, 1.22, 3.32], "Zr105": [3.13, 5.95, 10.06], "Zr106": [11.59, 6.54, 10.23], "Zr107": [6.14, 5.48, 0.19], "P108": [10.16, 2.16, 5.12]}}, "gap_in_hse06_ev": 5.63, "gap_in_r2scan_ev": 4.43, "levels": [{"charges": "+1/0", "above_valence_edge_in_hse06_ev": 4.87, "below_conduction_edge_in_hse06_ev": 0.76, "above_valence_edge_in_r2scan_ev": 4.06, "notes_on_hse06": ["Here a carrier lies mainly on the film's atoms beyond the defect's first neighbours at charge 0, in a trap that the film has anyway or that the defect made."]}, {"charges": "0/−1", "above_valence_edge_in_hse06_ev": 4.13, "below_conduction_edge_in_hse06_ev": 1.5, "above_valence_edge_in_r2scan_ev": 3.14, "notes_on_hse06": ["Here a carrier lies mainly on the film's atoms beyond the defect's first neighbours at charge 0, in a trap that the film has anyway or that the defect made."]}, {"charges": "+1/−1", "above_valence_edge_in_hse06_ev": 4.5, "below_conduction_edge_in_hse06_ev": 1.13, "above_valence_edge_in_r2scan_ev": 3.6}], "vertical_levels": [{"from_charge": "−1", "to_charge": "0", "above_valence_edge_in_hse06_ev": 0.85, "below_conduction_edge_in_hse06_ev": 4.78}], "gained_by_the_glass_itself_in_hse06_ev": 0.02, "states_in_hse06": [{"charge": "+1", "unpaired_electrons": 0, "lowest_of_the_charges_tried_at_fermi_levels": "below 4.50 eV", "formation_energy_in_r2scan_ev": -0.81, "correction_included_in_hse06_ev": 0.18, "bonds_of_the_added_P": "O at 1.49, O at 1.51, O at 1.56, O at 1.56 Å", "unpaired_electrons_tried_in_either_method": [0], "starts": {"HSE06": 1, "r²SCAN": 8}, "largest_force_ev_per_angstrom": 0.029, "relaxed_positions_of_atoms_that_moved_over_0.15_angstrom": {"O4": [7.84, 3.01, 1.93], "O10": [9.83, 6.32, 0.47], "O11": [6.74, 9.65, 11.01], "O31": [6.29, 8.69, 8.59], "O44": [7.73, 1.32, 10.96], "O55": [6.81, 4.56, 9.67], "O58": [9.1, 4.19, 8.46], "O61": [8.83, 8.62, 9.18], "O63": [7.37, 7.1, 10.42], "O65": [3.59, 7.78, 8.8], "O66": [4.87, 6.95, 10.73], "Si85": [7.53, 7.71, 8.9], "Zr91": [7.07, 11.16, 9.81], "Zr96": [4.8, 8.91, 10.01]}}, {"charge": "0", "unpaired_electrons": 1, "carriers": "some trapped elsewhere in the film", "formation_energy_in_r2scan_ev": 3.25, "bonds_of_the_added_P": "O at 1.49, O at 1.51, O at 1.55, O at 1.56 Å", "atoms_with_most_spin": [{"atom": "Zr96", "spin": 0.52, "from_the_added_atom_angstrom": 8.4, "bonds": "O at 2.03, O at 2.13, O at 2.16, O at 2.17, O at 2.28, O at 2.29 Å"}, {"atom": "Zr91", "spin": 0.19, "from_the_added_atom_angstrom": 6.0, "bonds": "O at 1.98, O at 1.98, O at 2.00, O at 2.13, O at 2.59 Å"}], "other_minima": [{"uncorrected_energy_over_this_in_hse06_ev": 1.53, "unpaired_electrons": 1, "carriers": "on or beside the defect"}], "unpaired_electrons_tried_in_either_method": [1], "starts": {"HSE06": 2, "r²SCAN": 13}, "largest_force_ev_per_angstrom": 0.02, "relaxed_positions_of_atoms_that_moved_over_0.15_angstrom": {"O4": [7.83, 2.96, 1.91], "O10": [9.85, 6.3, 0.47], "O11": [6.81, 9.62, 11.13], "O14": [5.47, 0.9, 7.24], "O31": [6.4, 8.81, 8.62], "O44": [7.68, 1.24, 10.95], "O45": [4.88, 11.19, 9.58], "O48": [3.68, 9.08, 0.66], "O58": [9.1, 4.22, 8.42], "O62": [8.28, 0.44, 2.32], "O63": [7.38, 7.08, 10.41], "O66": [4.88, 6.92, 10.76], "Si85": [7.56, 7.74, 8.93], "Zr91": [7.0, 11.05, 9.77], "Zr96": [4.87, 8.97, 10.1]}}, {"charge": "−1", "unpaired_electrons": 0, "carriers": "on or beside the defect", "lowest_of_the_charges_tried_at_fermi_levels": "above 4.50 eV", "formation_energy_in_r2scan_ev": 6.39, "correction_included_in_hse06_ev": 0.08, "bonds_of_the_added_P": "O at 1.56, O at 1.59, O at 1.63, Zr at 2.96 Å", "unpaired_electrons_tried_in_either_method": [0, 2], "starts": {"HSE06": 1, "r²SCAN": 21}, "largest_force_ev_per_angstrom": 0.008, "relaxed_positions_of_atoms_that_moved_over_0.15_angstrom": {"O2": [2.83, 10.88, 7.77], "O4": [7.77, 3.09, 1.54], "O5": [9.3, 2.57, 3.68], "O6": [6.41, 10.64, 5.39], "O7": [11.31, 4.42, 10.65], "O8": [1.67, 5.83, 0.46], "O9": [10.41, 0.53, 4.61], "O12": [1.89, 3.61, 7.48], "O13": [2.79, 0.17, 2.08], "O14": [5.52, 0.64, 7.39], "O16": [4.73, 2.65, 2.17], "O17": [0.09, 8.39, -0.07], "O19": [3.64, 1.94, 8.74], "O21": [6.78, 4.42, 6.96], "O23": [0.39, 4.3, 2.51], "O25": [3.82, 4.62, 8.81], "O27": [1.98, 6.72, 2.99], "O29": [9.4, 4.87, 2.57], "O32": [1.19, 1.94, 0.59], "O36": [1.6, 6.62, 9.05], "O44": [7.42, 1.34, 10.62], "O45": [4.72, 10.91, 9.62], "O46": [0.54, 1.07, 2.99], "O47": [11.16, 2.25, 8.72], "O49": [2.78, 4.43, 2.33], "O50": [7.19, 4.23, 3.91], "O54": [0.35, 10.75, 0.88], "O55": [7.13, 4.75, 9.6], "O57": [9.79, 1.77, 0.5], "O58": [9.18, 4.4, 7.87], "O60": [9.16, 2.06, 6.11], "O62": [7.96, 0.48, 2.02], "O68": [11.77, 2.82, 5.53], "O70": [4.37, 4.35, 11.22], "O72": [1.94, 4.83, 4.98], "Si74": [7.73, 5.02, 8.12], "Si75": [3.45, 3.34, 7.91], "Si79": [5.52, 0.4, 5.76], "Si80": [1.31, 0.66, 1.55], "Si81": [8.36, 3.7, 2.95], "Si84": [11.74, -0.23, 4.13], "Si87": [8.23, 1.62, 0.9], "Si88": [1.43, 5.46, 2.04], "Si89": [1.49, 4.89, 6.55], "Zr91": [6.89, 11.12, 9.47], "Zr98": [10.58, 3.21, 7.13], "Zr100": [1.09, 3.17, 3.98], "Zr103": [11.38, 2.53, 10.65], "Zr106": [11.61, 6.4, 10.3], "P108": [9.05, 1.34, 4.73]}}]}